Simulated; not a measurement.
{"formula": "DyPdSn", "space_group": "Pnma", "property": "orbital make-up of the electronic states", "method": {"name": "r²SCAN, with Löwdin's projections of the states", "program": "our DFT code", "known_error": "In our tests on 61 crystals, our DFT code and VASP agreed within 0.05 eV on a centre and 1 point on a share nine times in ten, but another choice of orbitals often changes a share by 10 to 60% of itself, and typically moves a centre by 0.1 eV, or by 0.3 for an early metal's d and 0.7 for a metal's p."}, "notes": ["Our DFT code projects the states on free atoms' orbitals, made orthogonal by Löwdin's method, and our own script averages over energy, so counts and shares are approximate.", "A shell's centre is the mean energy of the middle 80% of its filled states, over all its element's atoms, and its marks are the means around their 10% and 90% points. Its count includes its share of the bonds, so a formally empty shell has one too.", "Energies are from the Fermi level, and states are counted down to −12 eV, or −17 for Dy 5d, Sn 5s and Sn 5p. A shell may have gaps between its marks, so its centre is a mean and needn't be a level. Weight in a distant band can pull a mark far out, and the centre too.", "Densities of states are of both spins, and are converged to about 5%, except beside narrow peaks and in dips. Those at the Fermi level are averaged over about 0.1 eV, so beside a steep edge they take in its tail.", "The rest of the states lies in shells that aren't named, such as most elements' outer s, or in no orbital, as between the atoms. Most metals' empty p shells aren't projected on, so their neighbours' counts and shares take in part of that weight.", "The d shell of Dy is wide enough to take in part of the neighbours' states, so its weight in the filled states and at the Fermi level can be too high.", "These states are calculated without spin–orbit coupling, which would split Sn 5p.", "The remaining notes are on the crystal's structure and ground state.", "A real form can lie above another if it is made at high pressure or temperature. DFT can also misrank two forms, as r²SCAN puts rutile above anatase, and hcp Co above bcc.", "Dy is calculated as trivalent, with its 4f electrons held in the core, so their moment and levels are left out. Its PAW file is pslibrary's, regenerated with an added f projector that was set by agreement with VASP.", "The ground state's values with spin–orbit coupling are our DFT code's without it, plus the changes that VASP finds in r²SCAN, since our DFT code can't add it with our PAW files that hold 4f electrons in the core."], "values": {"filled_shells": {"Dy 5d": {"electrons_per_atom": 2.0, "centre_eV": -2.37, "lower_mark_eV": -6.5, "upper_mark_eV": -0.3}, "Pd 4d": {"electrons_per_atom": 9.3, "centre_eV": -3.37, "lower_mark_eV": -4.4, "upper_mark_eV": -2.1}, "Sn 5s": {"electrons_per_atom": 1.3, "centre_eV": -7.83, "lower_mark_eV": -8.9, "upper_mark_eV": -3.5}, "Sn 5p": {"electrons_per_atom": 3.0, "centre_eV": -2.64, "lower_mark_eV": -4.8, "upper_mark_eV": -0.5}}, "states_at_the_fermi_level_per_eV_per_atom": 0.43, "mean_states_per_eV_per_atom_in_ranges_from_the_fermi_level": {"−1.5 to 0 eV": 0.61, "−0.3 to 0 eV": 0.52, "0 to 0.3 eV": 0.38, "0 to 1.5 eV": 0.48}, "shares_at_the_fermi_level_percent": {"Dy 5d": 43, "Sn 5p": 33, "Pd 4d": 16, "Sn 5s": 2, "the rest": 6}, "states_at_the_fermi_level_per_eV_per_atom_of_its_element": {"Dy 5d": 0.56, "Pd 4d": 0.21, "Sn 5s": 0.022, "Sn 5p": 0.43}}, "structure": {"cell": {"a": 7.194, "b": 4.615, "c": 7.912}, "sites": [["Dy", "4c", -0.0095, 0.25, 0.2073], ["Pd", "4c", 0.203, 0.25, 0.5832], ["Sn", "4c", 0.3041, 0.25, 0.9118]], "relaxed_in": "r²SCAN", "starting_structure": "a measured one from the Crystallography Open Database"}, "ground_state": {"method": "r²SCAN", "program": "our DFT code", "energy_above_hull_meV_per_atom": 8, "magnetic_order_without_4f_moments": "none"}, "notes_on_the_results": {"notes": ["Within 1.5 eV of the Fermi level the density of states, per eV and atom and averaged over about 0.1 eV, is highest (0.86) at +0.90 eV. It stays above half of that from +0.68 to +1.33 eV. Within 1.5 eV of the Fermi level it is lowest (0.30) at +0.45 eV.", "The remaining notes are on the crystal's structure and ground state.", "The crystal lies 8 meV per atom above another structure of this formula, one built by analogy with a form of DyPtSn, in space group P-62m."]}, "run_times": {"this_property": ["Our DFT code, r²SCAN single point with density of states (12 atoms, 200 k-points, 1,134-point k-mesh for the density of states): 35 s on 16 vCPUs (AMD EPYC)."]}}